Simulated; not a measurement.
{"material": "KTa₀.₇₅Nb₀.₂₅O₃/NaNbO₃ on KTa₀.₇₅Nb₀.₂₅O₃(001)", "family": "junctions of perovskite oxides", "design": {"substrate": "KTa0.75Nb0.25O3", "face": "001", "first": "KTa0.75Nb0.25O3", "second": "NaNbO3"}, "junction": "KTa₀.₇₅Nb₀.₂₅O₃/NaNbO₃ on KTa₀.₇₅Nb₀.₂₅O₃(001)", "structure": "perovskite", "substrate": "KTa₀.₇₅Nb₀.₂₅O₃", "face": "(001)", "method": {"program": "dft", "version": "0.2.0 for most permittivities and relaxations of superlattices", "settings": "PAW at 520 eV. Each layer is relaxed in r²SCAN as a strained bulk crystal. Its band edges are those of a dielectric-dependent hybrid, which is PBE0 with its share of exact exchange set once to the inverse of the layer's electronic permittivity in r²SCAN. r²SCAN adds the shifts from a finer k-mesh and from spin–orbit coupling. The potentials at the atoms of an r²SCAN superlattice line up the two layers, whose middles are held while the interfaces relax, and the barriers are the mean of its two interfaces'."}, "check_against_measurements": {"summary": "The barrier for holes was compared with five measured junctions (Schafranek et al., 2011; Treske et al., 2015; Baniecki et al., 2017; Kim et al., 2019; Hoffmann et al., 2026), which are too few for a verdict. Two of the five are photoemission values that their authors think 0.3 and 0.4 eV too small, and two more junctions were left out since laboratories disagree. Its mean error was 0.58 eV in a value, more than the measured values' mean size of 0.34 eV, and 0.43 eV in a change between two junctions, which beats predicting no change (0.73 eV) only through one of the five. Two barriers calculated as 1.1 eV were measured as 0.16 and 0.30 eV, and one calculated as −0.54 eV as 0.15 eV. HSE06, which hadn't been chosen beforehand, did better on the same five, with 0.37 eV in a value and 0.16 eV in a change. The barrier for electrons did worse than predicting no change, with a mean error of 1.2 eV on six junctions, whose values were derived from valence offsets and gaps, or from tunnelling fits that their authors call underestimates (Kim et al., 2017 and 2019; Cho et al., 2021). Alloys and the gaps are unchecked.", "properties": {"barrier for holes": {"bar": "missed, with too few cases, an error in a change of 0.43 eV, against a bar of 0.35 and 0.73 for predicting no change, and an error in a value of 0.58 eV, against a bar of 0.17", "least_change_taken_as_resolved": "0.75 eV"}}, "failed": {"barrier for electrons": "an error in a change of 0.83 eV, against a bar of 0.13 and 0.27 for predicting no change"}}, "warnings": "An alloy is one small ordered cell, the interfaces are undoped, and the atoms don't vibrate. Whether a layer could be grown, or would relax its strain, separate or take another structure, is untested. Each bulk layer keeps a centre of inversion, so a ferroelectric is calculated unpolarised. The superlattice's free planes can polarise. In five junctions with a titanate, barring their moves in the plane changed the r²SCAN line-up by up to 0.05 eV. Relaxed in the DFT code's r²SCAN, eleven alloys' lattice constants lay from 0.1% below to 0.8% above the interpolated ones, so an alloy's strains can be out by that much. Two B cations in equal amounts are in rock-salt order, whose gap may be far from a random alloy's. The layers share an AO plane at one interface and a BO₂ plane at the other, and the barriers are the mean of the two. Those planes leave no charge even where the cations' valences differ, so any electron gas is left out.", "definitions": "The barrier for electrons is the second layer's conduction edge less the first's, and that for holes is the first's valence edge less the second's. Of the four methods, the last is the result, and the only one that the check against measurements speaks of. The substrate only sets the lattice in the plane. Strain is positive under tension, against a lattice that in an alloy is interpolated linearly between calculated ones.", "barriers_from_the_first_layer_into_the_second_eV": {"r²SCAN": {"electrons": -0.085, "holes": -0.071}, "HSE06": {"electrons": -0.101, "holes": -0.095}, "dielectric-dependent hybrid": {"electrons": -0.142, "holes": -0.193}, "that hybrid with spin–orbit coupling": {"electrons": -0.115, "holes": -0.191}}, "calculated_alignment": "straddling (type I)", "layers": [{"material": "KTa₀.₇₅Nb₀.₂₅O₃", "is_an_ordered_model_of_an_alloy": true, "strains_along_the_cell_vectors_in_the_plane_percent": [0.0, 0.0], "principal_strains_in_the_plane_percent": [0.0, 0.0], "strain_along_the_growth_percent": -0.0, "mean_bonds_A": {"Ta–O": 1.995, "Nb–O": 1.997}, "mean_B_O_B_angles_degrees": {"in the plane": 180.0, "across the plane": 180.0}, "electronic_permittivity_r2scan": 5.11, "share_of_exact_exchange": 0.196, "orbitals_of_the_edges_r2scan": {"valence": {"O 2p": 1.0}, "conduction": {"Ta 5d": 0.439, "Nb 4d": 0.555}}, "gap_eV": {"r²SCAN": 2.296, "HSE06": 3.22, "dielectric-dependent hybrid": 3.5, "that hybrid with spin–orbit coupling": 3.45}, "structure_before_relaxing_A": {"symbols": ["O", "O", "O", "O", "O", "O", "O", "O", "O", "O", "O", "O", "Ta", "Ta", "Ta", "Nb", "K", "K", "K", "K"], "cell": [[5.645, 0.0, 0.0], [0.0, 5.645, 0.0], [0.0, 0.0, 7.983]], "positions": [[1.270125, 1.552375, -0.199581], [4.092625, 1.270125, 0.199581], [1.552375, 4.374875, -0.199581], [4.374875, 4.092625, 0.199581], [0.282242, 0.0, 1.99575], [2.540258, 2.8225, 1.99575], [1.270125, 1.552375, 4.191081], [4.092625, 1.270125, 3.791919], [1.552375, 4.374875, 4.191081], [4.374875, 4.092625, 3.791919], [-0.282242, 0.0, 5.98725], [3.104742, 2.8225, 5.98725], [0.0, 0.0, 0.0], [2.8225, 2.8225, 0.0], [0.0, 0.0, 3.9915], [2.8225, 2.8225, 3.9915], [2.8225, 0.0, 1.99575], [0.0, 2.8225, 1.99575], [2.8225, 0.0, 5.98725], [0.0, 2.8225, 5.98725]]}, "structure_after_relaxing_A": {"symbols": ["O", "O", "O", "O", "O", "O", "O", "O", "O", "O", "O", "O", "Ta", "Ta", "Ta", "Nb", "K", "K", "K", "K"], "cell": [[5.645, 0.0, 0.0], [0.0, 5.645, 0.0], [8.2e-05, 0.000202, 7.982771]], "positions": [[1.411265, 1.411433, 7.982654], [4.23375, 1.41106, 0.000147], [1.411332, 4.234142, 7.982624], [4.233817, 4.233769, 0.000117], [0.000167, -7.1e-05, 1.995655], [2.822331, 2.822448, 1.99424], [1.410139, 1.410206, 3.991533], [4.235041, 1.410151, 3.991252], [1.41004, 4.235051, 3.991519], [4.234943, 4.234996, 3.991238], [5.644915, 0.000273, 5.987116], [2.82275, 2.822755, 5.988531], [0.0, 0.0, 0.0], [2.8225, 2.8225, 0.0], [4.1e-05, 0.000101, 3.991386], [2.822541, 2.822601, 3.991386], [2.822458, -5.5e-05, 1.998887], [-1.6e-05, 2.822466, 1.998804], [2.822624, 0.000258, 5.983884], [9.8e-05, 2.822736, 5.983967]]}}, {"material": "NaNbO₃", "is_an_ordered_model_of_an_alloy": false, "strains_along_the_cell_vectors_in_the_plane_percent": [2.79, 2.79], "principal_strains_in_the_plane_percent": [2.79, 2.79], "strain_along_the_growth_percent": -0.61, "mean_bonds_A": {"Nb–O": 2.0}, "mean_B_O_B_angles_degrees": {"in the plane": 164.4, "across the plane": 156.8}, "electronic_permittivity_r2scan": 5.62, "share_of_exact_exchange": 0.178, "orbitals_of_the_edges_r2scan": {"valence": {"O 2p": 0.999}, "conduction": {"O 2p": 0.034, "Nb 4d": 0.963}}, "gap_eV": {"r²SCAN": 2.14, "HSE06": 3.024, "dielectric-dependent hybrid": 3.166, "that hybrid with spin–orbit coupling": 3.144}, "structure_before_relaxing_A": {"symbols": ["O", "O", "O", "O", "O", "O", "O", "O", "O", "O", "O", "O", "Nb", "Nb", "Nb", "Nb", "Na", "Na", "Na", "Na"], "cell": [[5.645, 0.0, 0.0], [0.0, 5.645, 0.0], [0.0, 0.0, 7.639998]], "positions": [[1.270125, 1.552375, -0.190997], [4.092625, 1.270125, 0.190997], [1.552375, 4.374875, -0.190997], [4.374875, 4.092625, 0.190997], [0.282255, 0.0, 1.91], [2.540245, 2.8225, 1.91], [1.270125, 1.552375, 4.010996], [4.092625, 1.270125, 3.629003], [1.552375, 4.374875, 4.010996], [4.374875, 4.092625, 3.629003], [-0.282255, 0.0, 5.729999], [3.104755, 2.8225, 5.729999], [0.0, 0.0, 0.0], [2.8225, 2.8225, 0.0], [0.0, 0.0, 3.819999], [2.8225, 2.8225, 3.819999], [2.8225, 0.0, 1.91], [0.0, 2.8225, 1.91], [2.8225, 0.0, 5.729999], [0.0, 2.8225, 5.729999]]}, "structure_after_relaxing_A": {"symbols": ["O", "O", "O", "O", "O", "O", "O", "O", "O", "O", "O", "O", "Nb", "Nb", "Nb", "Nb", "Na", "Na", "Na", "Na"], "cell": [[5.645, 0.0, 0.0], [0.0, 5.645, 0.0], [0.0, 0.0, 7.719971]], "positions": [[1.414459, 1.408089, 7.446862], [4.236959, 1.414411, 0.273109], [1.408041, 4.230589, 7.446862], [4.230541, 4.236911, 0.273109], [0.395926, -0.001437, 1.929993], [2.426574, 2.821063, 1.929993], [1.414459, 1.408089, 4.133094], [4.236959, 1.414411, 3.586877], [1.408041, 4.230589, 4.133094], [4.230541, 4.236911, 3.586877], [5.249074, 0.001437, 5.789978], [3.218426, 2.823937, 5.789978], [0.0, 0.0, -0.0], [2.8225, 2.8225, -0.0], [0.0, 0.0, 3.859986], [2.8225, 2.8225, 3.859986], [2.867262, 0.003015, 1.929993], [-0.044762, 2.825515, 1.929993], [2.777738, -0.003015, 5.789978], [0.044762, 2.819485, 5.789978]]}}], "superlattice": {"thicknesses_A": {"KTa₀.₇₅Nb₀.₂₅O₃": 22.0, "NaNbO₃": 25.1}, "atoms_held": [1, 3, 6, 8, 11, 14, 17, 20, 23, 26, 29, 31, 34, 36, 39, 42, 45, 48, 51, 53, 56, 59, 63, 66, 70, 73, 76, 79, 82, 85, 89, 92, 95, 98, 102, 105, 108, 111, 115, 118], "structure_before_relaxing_A": {"symbols": ["O", "O", "O", "O", "O", "O", "O", "O", "O", "O", "O", "O", "O", "O", "O", "O", "O", "O", "O", "O", "O", "O", "O", "O", "O", "O", "O", "O", "O", "O", "O", "O", "O", "Ta", "Ta", "Ta", "Ta", "Ta", "Ta", "Ta", "Ta", "Nb", "Nb", "Nb", "K", "K", "K", "K", "K", "K", "K", "K", "K", "K", "K", "O", "O", "O", "O", "O", "O", "O", "O", "O", "O", "O", "O", "O", "O", "O", "O", "O", "O", "O", "O", "O", "O", "O", "O", "O", "O", "O", "O", "O", "O", "O", "O", "O", "O", "O", "O", "O", "O", "O", "Nb", "Nb", "Nb", "Nb", "Nb", "Nb", "Nb", "Nb", "Nb", "Nb", "Nb", "Nb", "Nb", "Na", "Na", "Na", "Na", "Na", "Na", "Na", "Na", "Na", "Na", "Na", "Na", "Na"], "cell": [[5.645, 0.0, 0.0], [0.0, 5.645, 0.0], [0.000226, 0.000556, 47.042526]], "positions": [[1.411409, 1.411786, 47.042409], [1.411265, 1.411433, 7.982654], [1.411347, 1.411635, 15.965425], [4.233832, 1.411262, 7.982918], [4.233914, 1.411464, 15.965689], [1.411476, 4.234495, 47.042379], [1.411332, 4.234142, 7.982624], [1.411414, 4.234344, 15.965395], [4.233899, 4.233971, 7.982888], [4.233981, 4.234173, 15.965659], [0.000167, 5.644929, 1.995655], [0.000249, 0.000131, 9.978426], [0.000331, 0.000333, 17.961197], [2.822331, 2.822448, 1.99424], [2.822413, 2.82265, 9.977011], [2.822495, 2.822852, 17.959782], [1.410139, 1.410206, 3.991533], [1.410221, 1.410408, 11.974304], [1.410303, 1.41061, 19.957075], [4.235041, 1.410151, 3.991252], [4.235123, 1.410353, 11.974023], [4.235205, 1.410555, 19.956794], [1.41004, 4.235051, 3.991519], [1.410122, 4.235253, 11.97429], [1.410204, 4.235455, 19.957061], [4.234943, 4.234996, 3.991238], [4.235025, 4.235198, 11.974009], [4.235107, 4.2354, 19.95678], [5.644915, 0.000273, 5.987116], [5.644997, 0.000475, 13.969887], [2.82275, 2.822755, 5.988531], [2.822832, 2.822957, 13.971302], [2.822914, 2.823159, 21.954073], [0.0, -0.0, -0.0], [8.2e-05, 0.000202, 7.982771], [0.000164, 0.000404, 15.965542], [2.822582, 2.822702, 7.982771], [2.822664, 2.822904, 15.965542], [4.1e-05, 0.000101, 3.991386], [0.000123, 0.000303, 11.974157], [0.000205, 0.000505, 19.956928], [2.822541, 2.822601, 3.991386], [2.822623, 2.822803, 11.974157], [2.822705, 2.823005, 19.956928], [2.822458, 5.644945, 1.998887], [2.82254, 0.000147, 9.981658], [2.822622, 0.000349, 17.964429], [5.644984, 2.822466, 1.998804], [6.6e-05, 2.822668, 9.981575], [0.000148, 2.82287, 17.964346], [2.822624, 0.000258, 5.983884], [2.822706, 0.00046, 13.966655], [9.8e-05, 2.822736, 5.983967], [0.00018, 2.822938, 13.966738], [0.000262, 2.82314, 21.949509], [1.414684, 1.408644, 23.609504], [1.414684, 1.408644, 31.329475], [1.414684, 1.408644, 39.049446], [4.237184, 1.414966, 24.155722], [4.237184, 1.414966, 31.875693], [4.237184, 1.414966, 39.595664], [4.236959, 1.414411, 0.273109], [1.408266, 4.231144, 23.609504], [1.408266, 4.231144, 31.329475], [1.408266, 4.231144, 39.049446], [4.230766, 4.237466, 24.155722], [4.230766, 4.237466, 31.875693], [4.230766, 4.237466, 39.595664], [4.230541, 4.236911, 0.273109], [0.396151, 5.644118, 25.812606], [0.396151, 5.644118, 33.532577], [0.396151, 5.644118, 41.252548], [2.4268, 2.821618, 25.812606], [2.4268, 2.821618, 33.532577], [2.4268, 2.821618, 41.252548], [1.414684, 1.408644, 28.015707], [1.414684, 1.408644, 35.735678], [1.414684, 1.408644, 43.455649], [4.237184, 1.414966, 27.46949], [4.237184, 1.414966, 35.189461], [4.237184, 1.414966, 42.909432], [1.408266, 4.231144, 28.015707], [1.408266, 4.231144, 35.735678], [1.408266, 4.231144, 43.455649], [4.230766, 4.237466, 27.46949], [4.230766, 4.237466, 35.189461], [4.230766, 4.237466, 42.909432], [5.2493, 0.001992, 21.95262], [5.2493, 0.001992, 29.672591], [5.2493, 0.001992, 37.392562], [5.2493, 0.001992, 45.112533], [3.218652, 2.824492, 29.672591], [3.218651, 2.824492, 37.392562], [3.218652, 2.824492, 45.112533], [0.000225, 0.000555, 23.882613], [0.000225, 0.000555, 31.602584], [0.000225, 0.000555, 39.322555], [2.822726, 2.823055, 23.882613], [2.822726, 2.823055, 31.602584], [2.822726, 2.823055, 39.322555], [2.8225, 2.8225, -0.0], [0.000225, 0.000555, 27.742599], [0.000225, 0.000555, 35.46257], [0.000225, 0.000555, 43.182541], [2.822726, 2.823055, 27.742599], [2.822726, 2.823055, 35.46257], [2.822726, 2.823055, 43.182541], [2.867488, 0.00357, 25.812606], [2.867488, 0.00357, 33.532577], [2.867488, 0.00357, 41.252548], [5.600464, 2.82607, 25.812606], [5.600464, 2.82607, 33.532577], [5.600464, 2.82607, 41.252548], [2.777964, 5.64254, 21.95262], [2.777964, 5.64254, 29.672591], [2.777964, 5.64254, 37.392562], [2.777964, 5.64254, 45.112533], [0.044987, 2.82004, 29.672591], [0.044987, 2.82004, 37.392562], [0.044987, 2.82004, 45.112533]]}, "structure_after_relaxing_A": {"symbols": ["O", "O", "O", "O", "O", "O", "O", "O", "O", "O", "O", "O", "O", "O", "O", "O", "O", "O", "O", "O", "O", "O", "O", "O", "O", "O", "O", "O", "O", "O", "O", "O", "O", "Ta", "Ta", "Ta", "Ta", "Ta", "Ta", "Ta", "Ta", "Nb", "Nb", "Nb", "K", "K", "K", "K", "K", "K", "K", "K", "K", "K", "K", "O", "O", "O", "O", "O", "O", "O", "O", "O", "O", "O", "O", "O", "O", "O", "O", "O", "O", "O", "O", "O", "O", "O", "O", "O", "O", "O", "O", "O", "O", "O", "O", "O", "O", "O", "O", "O", "O", "O", "Nb", "Nb", "Nb", "Nb", "Nb", "Nb", "Nb", "Nb", "Nb", "Nb", "Nb", "Nb", "Nb", "Na", "Na", "Na", "Na", "Na", "Na", "Na", "Na", "Na", "Na", "Na", "Na", "Na"], "cell": [[5.645, 0.0, 0.0], [0.0, 5.645, 0.0], [0.000226, 0.000556, 47.042526]], "positions": [[1.415496, 1.437375, 46.923656], [1.411265, 1.411433, 7.982654], [1.406399, 1.40831, 15.954845], [4.233832, 1.411262, 7.982918], [4.23006, 1.409218, 15.966629], [1.416692, 4.263529, 46.933905], [1.411332, 4.234142, 7.982624], [1.406447, 4.232471, 15.960301], [4.233899, 4.233971, 7.982888], [4.230284, 4.23102, 15.97153], [0.076119, 5.662203, 2.003609], [0.000249, 0.000131, 9.978426], [0.008705, 0.004148, 17.959199], [2.775741, 2.824193, 1.996697], [2.822413, 2.82265, 9.977011], [2.792243, 2.808824, 17.952608], [1.439089, 1.407604, 4.016417], [1.410221, 1.410408, 11.974304], [1.404565, 1.384392, 20.010929], [4.260689, 1.407985, 3.976449], [4.235123, 1.410353, 11.974023], [4.208927, 1.39532, 19.937685], [1.437492, 4.233206, 4.010936], [1.410122, 4.235253, 11.97429], [1.397895, 4.228727, 19.983438], [4.265053, 4.231884, 3.972197], [4.235025, 4.235198, 11.974009], [4.216014, 4.224976, 19.899266], [5.648614, -0.000674, 5.987997], [5.644997, 0.000475, 13.969887], [2.839909, 2.823945, 5.991281], [2.822832, 2.822957, 13.971302], [2.900802, 2.867981, 21.931343], [-0.027614, -0.104018, 0.007953], [8.2e-05, 0.000202, 7.982771], [0.029568, -0.003133, 15.962606], [2.822582, 2.822702, 7.982771], [2.849738, 2.818199, 15.965292], [-0.076439, -0.004773, 3.991971], [0.000123, 0.000303, 11.974157], [0.102437, -0.015727, 19.951519], [2.735213, 2.816141, 3.995742], [2.822623, 2.822803, 11.974157], [2.936941, 2.81566, 19.950713], [2.802724, 5.614495, 1.999733], [2.82254, 0.000147, 9.981658], [2.852819, -0.005364, 17.956145], [5.62392, 2.799728, 2.002024], [6.6e-05, 2.822668, 9.981575], [0.036665, 2.813832, 17.955299], [2.808453, -0.001003, 5.990583], [2.822706, 0.00046, 13.966655], [-0.02114, 2.821833, 5.989445], [0.00018, 2.822938, 13.966738], [0.078831, 2.781802, 21.899529], [1.609851, 1.186789, 23.683161], [1.414684, 1.408644, 31.329475], [1.565326, 1.268257, 39.068674], [4.391534, 1.566513, 24.022674], [4.237184, 1.414966, 31.875693], [4.409095, 1.560448, 39.578639], [4.244304, 1.432253, 0.076839], [1.250628, 4.055858, 23.850329], [1.408266, 4.231144, 31.329475], [1.287614, 4.079823, 39.052006], [4.070006, 4.373127, 24.046352], [4.230766, 4.237466, 31.875693], [4.089838, 4.397393, 39.576578], [4.239169, 4.257163, 0.093325], [0.206937, 5.683609, 25.8312], [0.396151, 5.644118, 33.532577], [0.366788, 5.540489, 41.250796], [2.519412, 2.667702, 25.814], [2.4268, 2.821618, 33.532577], [2.549449, 2.775205, 41.240041], [1.594193, 1.206547, 28.01857], [1.414684, 1.408644, 35.735678], [1.647219, 1.167827, 43.373236], [4.436094, 1.627246, 27.545519], [4.237184, 1.414966, 35.189461], [4.450443, 1.596796, 42.974274], [1.222492, 4.04648, 27.941282], [1.408266, 4.231144, 35.735678], [1.180473, 3.963451, 43.388955], [4.033071, 4.419949, 27.497577], [4.230766, 4.237466, 35.189461], [4.029009, 4.448436, 42.962357], [5.463931, -0.041941, 21.914864], [5.255778, 0.023143, 29.671431], [5.2493, 0.001992, 37.392562], [5.449746, 0.046288, 45.099349], [3.1752, 2.862853, 29.677847], [3.218651, 2.824492, 37.392562], [3.096814, 2.901532, 45.104832], [0.220116, -0.029483, 23.867053], [0.000225, 0.000555, 31.602584], [-0.191246, 0.032256, 39.355409], [3.002475, 2.842604, 23.911489], [2.822726, 2.823055, 31.602584], [2.639319, 2.80905, 39.280248], [2.819074, 2.710641, 0.001837], [0.208897, -0.019786, 27.7881], [0.000225, 0.000555, 35.46257], [-0.200216, 0.017938, 43.137854], [3.040597, 2.861079, 27.711476], [2.822726, 2.823055, 35.46257], [2.59687, 2.765211, 43.203304], [3.111561, 0.187552, 25.786253], [2.867488, 0.00357, 33.532577], [2.683648, 0.035431, 41.242947], [5.821386, 2.818221, 25.829428], [5.600464, 2.82607, 33.532577], [5.398786, 3.007622, 41.267159], [3.027635, 5.645948, 21.907493], [2.881331, 5.615403, 29.725815], [2.777964, 5.64254, 37.392562], [2.702732, 5.441513, 45.11848], [0.10741, 2.741409, 29.68575], [0.044987, 2.82004, 37.392562], [-0.140282, 2.701305, 45.128961]]}}, "run_times": ["r²SCAN relaxation of a strained layer in the DFT code, 4 runs (20 atoms): 24 to 43 s each on 16 vCPUs (AMD EPYC, Intel Xeon).", "r²SCAN bands and permittivity of a strained layer in the DFT code, 2 runs (20 atoms): 68 to 86 s each on 16 vCPUs (AMD EPYC, Intel Xeon).", "r²SCAN, HSE06, dielectric-dependent hybrid and spin–orbit levels of a strained layer in the DFT code, 2 runs (20 atoms): 115 to 131 s each on 16 vCPUs (AMD EPYC, Intel Xeon).", "r²SCAN relaxation of the superlattice (120 atoms): 427 s on 16 vCPUs (Intel Xeon)."]}